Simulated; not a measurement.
{"formula": "Pt3In", "space_group": "Pm-3m", "property": "vacancy", "of": {"defect": "In vacancy", "charge": 0}, "method": {"name": "r²SCAN supercell, relaxed in a fixed cell", "program": "dft", "known_error": "In 25 pure metals the vacancy's energy was 0.3 eV from the measured one on average and up to 1.1 eV off; no alloy or metallic compound was checked, and of magnetic compounds only two oxides, whose O vacancies were 0.3 and 0.9 eV too high."}, "notes": ["It is in a supercell of 48 atoms that repeats every 9.8 Å.", "In the compound the chemical potential of In is at most its element's, and wherever it is lower, the vacancy costs less by as much.", "The values leave out spin–orbit coupling."], "caution": "The crystal's structure or ground state is in some doubt; see the notes after the results.", "values": {"formation_energy_with_its_atom_put_in_its_element_eV": 2.98, "the_same_with_no_atom_moved_eV": 3.17, "element_as": "tetragonal In (space group I4/mmm)", "change_of_net_moment_muB": 0.0}, "structure": {"cell": {"a": 4.014}, "sites": [["Pt", "3c", 0, 0.5, 0.5], ["In", "1a", 0, 0, 0]], "relaxed_in": "r²SCAN", "starting_structure": "a measured one from the Crystallography Open Database"}, "ground_state": {"method": "r²SCAN", "program": "dft", "energy_above_hull_meV_per_atom": 0, "magnetic_order": "none"}, "notes_on_the_results": {"notes": ["Relaxing moves the nearest atoms: 12 Pt by 0.07 Å inwards on average.", "A learned potential (PET-OMat) gave DFT its first guess, and found no other low minimum by pushing the atoms around this vacancy.", "The remaining notes are on the crystal's structure and ground state.", "Learned potentials relaxed some other structures of this formula and put them higher, and DFT didn't calculate them, so one may still be lower."]}, "run_times": {"this_property": ["The learned potential PET-OMat, relaxations of a supercell with a vacancy (47 atoms, 1 defect position): 25 s on 16 vCPUs (Intel Xeon).", "r²SCAN relaxation in a fixed cell, 2 runs (3×3×3 k-mesh): 80 s (48 atoms, 3 steps) and 3.3 min (47 atoms, 4 steps) on 16 vCPUs (AMD EPYC).", "r²SCAN single point, 4 runs (47 atoms): from 36 s (3×3×3 k-mesh) to 4.0 min (192 k-points) on 16 vCPUs (AMD EPYC), summing to 8.2 min.", "r²SCAN single point, 2 runs (4 atoms): 3 s (324 k-points) and 16 s (2,304 k-points) on 4 vCPUs (AMD EPYC).", "Together these used 3.6 vCPU-hours.", "Its runs, timed or not, include those on the perfect crystal, but not any shared ones behind its element's energy."]}}